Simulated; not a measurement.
{"formula": "La8Rh3Ir2", "space_group": "C2/m", "property": "Mössbauer parameters", "of": {"nucleus": "193Ir"}, "method": {"name": "r²SCAN", "program": "dft", "known_error": "These runs use the DFT code's usual PAW data, as the ground state did."}, "notes": ["The hyperfine field rests on the calculated magnetic order, leaves out its orbital and dipolar parts, which can be as large, and isn't given as a value. It has hardly been tested at this nucleus, and may be several times off.", "Spin–orbit coupling is left out, which can move the gradients at and beside Ir. In our tests it moved some heavy elements' by next to nothing, and Bi's in Bi₂Se₃ by over half.", "The gradients are those of the magnetic state, whose order, uneven filling of the orbitals or slight distortion can give a site a gradient or an asymmetry that the structure's symmetry forbids."], "caution": "The crystal's structure or ground state is in some doubt; see the notes after the results.", "structure": {"cell": {"a": 14.589, "b": 8.452, "c": 7.099, "beta": 110.18}, "sites": [["La", "4i", 0.1175, 0, 0.7436], ["La", "4i", 0.3765, 0, 0.2855], ["La", "8j", 0.1269, 0.2347, 0.2675], ["Rh", "2a", 0, 0, 0], ["Rh", "4h", 0, 0.2539, 0.5], ["Ir", "4i", 0.2553, 0, 0.5273]], "relaxed_in": "r²SCAN", "starting_structure": "a calculated one from the Alexandria database"}, "values": {"sites": {"Ir": {"isomer_shift_mm_per_s": 3.6, "quadrupole_splitting_mm_per_s": -0.7, "Vzz_1e21_V_per_m2": -4.16, "asymmetry": 0.78, "Vzz_axis": "at 70° to its shortest bond (to La)", "contact_hyperfine_field_T": null}}}, "ground_state": {"method": "r²SCAN", "program": "dft", "energy_above_hull_meV_per_atom": 23, "magnetic_order": "ferromagnetic", "kind_of_order_is_decided_in_this_method": false}, "notes_on_the_results": {"notes": ["The parameters are for atoms at rest. Velocities are for the γ ray of 73 keV. The splitting has the sign of eQVzz, for the ground level's tabulated quadrupole moment Q of +751 mb (Stone, IAEA, INDC(NDS)-0833, 2021).", "At Ir the calculation gives a contact hyperfine field of +5.3 T, counted as positive along the crystal's net spin moment.", "The isomer shift is against Ir metal, from the density at the nucleus by a straight line that is fitted to the measured shifts of 7 sites. So few sites make the known error itself unsure, and five of them are complex ions, which we calculated in salts of our own choice.", "The remaining notes are on the crystal's structure and ground state.", "DFT often gives a metal weak moments that the real one lacks, so this one's may not be real."]}, "run_times": {"this_property": ["r²SCAN single point with electric field gradients (13 atoms, 512 k-points, spin-polarised): 13 min on 16 vCPUs (Intel Xeon).", "r²SCAN single point with electric field gradients on a coarser k-mesh as a check (13 atoms, 216 k-points, spin-polarised): 4.2 min on 16 vCPUs (Intel Xeon).", "Together these used 4.7 vCPU-hours."]}}